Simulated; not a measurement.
{"formula": "Sr6Y2Ga4O15", "space_group": "C2", "property": "point defect", "of": {"defect": "Y vacancy"}, "method": {"name": "r²SCAN supercell at one k-point, searched from several starting structures in PBEsol, corrected for its size, and set against HSE06's band edges", "program": "VASP 6.6.1, with our DFT code for the band edges and the permittivity, and pydefect 0.10.1 for the correction"}, "notes": ["Charges from +3 to −3 were calculated, in a supercell of 81 atoms whose images lie 9.7 Å apart. There, at one mean-value k-point, away from Γ, VASP relaxed 50 defect structures with PBEsol, and then, with r²SCAN, the best at each charge that the defect held. A relaxation stops, often at its first step in the second functional, once it is predicted to gain under 4 meV more in the first or 8 meV in the second, and that gain is counted. One that runs out of steps may have up to 50 meV left. The size correction (after Kumagai and Oba) uses a static permittivity of 14 to 26 by axis.", "Only the nearest neighbours are listed, so longer bonds may be left out.", "The remaining notes are on the crystal's structure and ground state.", "The gap in r²SCAN is typically 20 to 30% too narrow, by our tests."], "caution": "Some of these results are doubtful; see the notes after them.", "values": {"stable_charges": null, "transition_levels": null, "formation_energy_with_fermi_level_at_valence_band_top_eV": null, "formation_energy_with_fermi_level_in_mid_gap_eV": null}, "structure": {"cell": {"a": 17.705, "b": 5.808, "c": 7.825, "beta": 90.61}, "sites": [["Sr", "2a", 0, 0, 0], ["Sr", "2b", 0, 0.9406, 0.5], ["Sr", "4c", 0.1581, 0.5839, 0.97], ["Sr", "4c", 0.1764, 0.562, 0.503], ["Y", "4c", 0.1569, 0.0553, 0.2458], ["Ga", "4c", 0.0124, 0.51, 0.2348], ["Ga", "4c", 0.1898, 0.0695, 0.7585], ["O", "2a", 0, 0.5402, 0], ["O", "4c", 0.0404, 0.2116, 0.2696], ["O", "4c", 0.0738, 0.6372, 0.6862], ["O", "4c", 0.0919, 0.718, 0.2659], ["O", "4c", 0.1356, 0.0378, 0.9558], ["O", "4c", 0.1631, 0.0563, 0.5302], ["O", "4c", 0.2331, 0.3515, 0.2222], ["O", "4c", 0.2378, 0.3517, 0.7705]], "relaxed_in": "r²SCAN", "starting_structure": "a guess, made by putting other elements into another crystal's structure, and relaxing or resizing it with learned potentials"}, "ground_state": {"method": "r²SCAN", "program": "our DFT code", "energy_above_hull_meV_per_atom": 0, "magnetic_order": "none"}, "notes_on_the_results": {"notes": ["The band edges are HSE06's, by our DFT code, 5.2 eV apart. Aligned by the mean electrostatic potential, HSE06's valence-band top lies 0.77 eV below r²SCAN's, and its conduction-band bottom 0.23 eV above r²SCAN's, whose gap is 4.23 eV with the supercell's settings. Unless it is said below, a deep level stays put while those edges move, so its depth changes by that edge's shift.", "The defect's levels aren't settled, since at a charge of +3, +1 and −1 the whole cell rearranged. Started from the same rearrangement, the perfect supercell gains nothing that matters in PBEsol, so the rearrangement is the defect's own, and reaches too far for this cell.", "The study goes on without counting those runs of the defect, so none of the numbers below is settled. As the Fermi level rises through the gap, the defect's charge goes from +1 to −2, then −3. (+1/−2) isn't settled: it comes out 1.25 eV above the valence-band top and 3.98 eV below the conduction-band bottom, but would move towards the trapped hole's level by as much as that one is too deep, divided by its change of charge. The crossing (+1/−3) doesn't depend on that, and lies 1.37 eV above the valence-band top. (−2/−3) lies 1.74 eV above the valence-band top and 3.49 eV below the conduction-band bottom: its hole traps itself on a single O (one with 1 Ga and 4 Sr neighbours). That comes from the closed shell's own orbital, counted from the band edge, which avoids the self-interaction that spreads such a carrier. This level moves with that edge, so HSE06's shift is no part of its depth.", "At a charge of −3, one Sr atom nearby moves 1.0 Å towards the site, and then has 6 O at 2.43 to 2.73 Å, while one other Sr atom moves 0.6 Å towards the site. At a charge of +1, one O atom nearby moves 2.2 Å, into the empty site, and then has 2 O at 1.44 to 1.49 Å. At a charge of −2 the defect has the trapped hole. 71% of its orbital is on one O, with 18% on another O nearby. The first O's bond to Ga, of 1.84 Å, lengthens by 0.10 Å, and its 4 bonds to Sr, of 2.43 to 2.88 Å, lengthen by between 0.01 and 0.32 Å. The O moves 0.28 Å relative to those neighbours.", "Formation energy, not settled: 0.95 eV with the Fermi level in mid-gap (3.31 eV at the valence-band top and −6.90 eV at the conduction-band bottom), under the conditions of growth that favour the defect most, with a chemical potential, counted from the element at 0 K, of −8.15 eV for Y, in equilibrium with O₂ gas at 1000 K and 1 bar, solid Sr₄Ga₂O₇ (structure by analogy) and solid Sr₂Ga₂O₅ from the Materials Project. Under the conditions that favour it least, it costs 4.15 eV more. Where the energy is below zero, the defect would form until it had moved the Fermi level.", "At a charge of −2 the defect can capture an electron from the conduction-band bottom, which frees 3.49 eV. Its luminescence isn't settled, since its levels aren't, so these numbers are only for information. The atoms then move, by 5.3 amu^½ Å in mass-weighted distance, and give 1.57 eV to phonons, so the emission peaks at 1.92 eV. Of that relaxation, 0.40 eV is the correction for the cell's size, mostly for the ions' polarisation beyond it. The motion and its forces are only those within the cell. By the forces that set off that motion, the phonons' mean energy is 44 meV, and so the Huang–Rhys factor is 36. That makes the band 0.62 eV wide at half its height in the cold, and 0.74 eV at 300 K. The two states' parabolas cross 0.58 eV up, which is the classical barrier to capture without light. Any error in HSE06's gap passes into these energies.", "At a charge of +3, +1 and −1 at least one starting structure didn't settle, or rearranged the whole cell, and is left out. At a charge of −1 or above, the vacancy's holes can bond the anions around it in many ways. So further starting structures brought those anions together, or moved one towards the empty site. The most promising new structures, if any, were also relaxed in r²SCAN, and count where it finds them clearly lower. A still lower one isn't ruled out.", "These further numbers aren't settled. States at a charge of +3, +1 and −1 aren't counted, since the whole cell rearranged. If they are counted, then by r²SCAN's own states, at +3, +2, +1, 0, −1 and −3, without the trapped one, (+3/+1) lies 0.05 eV above the valence-band top, (+1/−3) lies 1.73 eV above the valence-band top and the uncounted state at a charge of −1 misses being stable by 0.02 eV."], "on_the_method": {"known_error": "This sort of defect wasn't checked systematically, but donors' levels deeper than 0.1 eV were 0.4 eV from measured ones on average, and anion vacancies' 0.6 eV; formation energies were 0.5 eV off for Schottky and Frenkel pairs, nearly all in halides, and a like calculation of neutral oxygen vacancies was 0.8 eV off."}}, "run_times": {"this_property": ["Our DFT code, r²SCAN single point (27 atoms, 24 k-points): 29 s on 4 vCPUs (AMD EPYC).", "Our DFT code, HSE06 single point with band energies (27 atoms, 15 k-points, bands at 2 k-points): 1.8 min on 16 vCPUs (AMD EPYC).", "Our DFT code, r²SCAN single point with band energies (27 atoms, 50 k-points, bands at 4 k-points): 13 s on 16 vCPUs (AMD EPYC).", "Our DFT code, r²SCAN DFPT Γ-point phonons, permittivity and Born charges with their ground state (27 atoms, 24 k-points, further k-points of its own for the field's response): 2.1 min on 16 vCPUs (AMD EPYC).", "pydefect, finite-size charge corrections, 62 runs: 2 to 5 s each on 4 vCPUs, summing to 2.7 min.", "Its runs, timed or not, include those on the perfect crystal, and any on an element, but not those behind its hull of competing phases."]}}